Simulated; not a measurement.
{"material": "amorphous GeO₂", "defect": "Ni in place of Ge", "method": "These results are calculated by density functional theory, in the hybrid HSE06 unless a key names another functional. The film is modelled by 6 periodic cells, with no surface, which were chosen from 11 for a low energy and a wide gap. First the learned potential PET-MAD-S 1.6 quenched them from the melt at about 60 K/ps, with springs to keep hot anions from pairing. r²SCAN then aged each by keeping whichever of over 100 local disturbances lowered it, and r²SCAN+rVV10 relaxed it to zero stress. Plain r²SCAN then relaxed its atoms once more. Each site is a random Ge atom of a cell. The film only relaxes about the defect, and isn't melted or annealed with it, so an impurity that was there during growth may be bonded otherwise. Our plane-wave PAW DFT code relaxed each charge at fixed volume and spin, first in r²SCAN (500 eV) from distorted starts and from the neighbouring charges' structures, and then in HSE06 (450 eV) from the best of those, at the k-point (¼, ¼, ¼), with Γ too for the band edges. Spin–orbit coupling and zero-point motion are left out. Charged cells have Kumagai and Oba's correction, and vertical levels that of Gake et al., both in our own code, with the film's dielectric constants from perturbation theory in r²SCAN, at Γ in one to three of its cells.", "known_error": "In our tests, mostly on vacancies, H and main-group guests in oxides and nitrides, a site's thermodynamic level in HSE06 moved by 0.05 eV in VASP at the same structures (root mean square), by 0.2 in a cell four times as large, and by 0.2 with 60% more starts, which moved a mean of six sites by 0.1. Most hardly moved, and a few by 1 eV or more. Those starts moved HSE06's vertical levels by 0.4 eV, and formation energies in both HSE06 and r²SCAN by 0.2, apart from two sites in Si₃N₄. Where we compared them, HSE06's gaps of such cells lay from about 1.5 eV under measured ones (SiO₂ and AlN) to about 1 over (Nb₂O₅), so whether a level near an edge is in a real film's gap isn't settled.", "check_against_measurements": "In HSE06, eleven vertical levels in amorphous oxides were 0.9 eV from measured absorption, photoemission and detrapping energies (root mean square), which misses our bar of 0.6, though an absorption also has the attraction that these leave out. The error in a change was 1.2 eV, against 2.1 for predicting none. HSE06's thermodynamic levels in two silicate glasses failed against redox potentials in melts: under 80% of pairs were in order, and changes were worse than predicting none. A melt compensates each charge and these cells don't, and the errors follow the defect's charge, by about 1 eV for each unit.", "definitions": "A level is the Fermi level at which two relaxed charges are equal in energy, whatever barrier lies between them. A vertical level keeps the atoms of its first charge, and has no attraction between electron and hole. Each method's edges are its own highest filled and lowest empty levels of the same cell with nothing added. They can be tail states, and they and the film's own traps can lie on the miscoordinated atoms that a fast quench leaves. U is the level at which a charge gains an electron less that at which it loses one. It is given only at sites where every carrier is on or beside the defect, and the spin on the Ni changes in both steps with no bond between anions made or broken, so its mean needn't be the difference of the mean levels. A carrier counts as spread if under about half of it lies in a sphere of 15 atoms' volume. So small a cell can't hold a shallow, hydrogen-like state. A state with no unpaired electron is spin-restricted. Each method has its own state of each charge, which is the lowest that it found, except that one with a spread carrier has to be 0.7 eV lower to count, and one with a carrier trapped elsewhere 0.5 eV. Charges that weren't tried can be lower, as the film itself can trap further carriers. A bond is any contact within 0.45 Å of the covalent radii's sum that no third atom bridges at over 80°. Formation energies have the Fermi level at the method's own valence edge, and exchange atoms with fcc Ni and Ge. They leave out what the glass itself gained, where undoing the defect shows a gain. If the Ni held all the change, its formal valence would be the charge plus 4. An atom's spin or share is that in its Voronoi cell.", "charges_tried": ["+1", "0", "−1", "−2"], "charges_left_out_as_too_large_for_the_cell": ["−3"], "site": "1 of 6", "place_angstrom": [6.57, 2.08, 7.36], "bonds_of_the_Ge_that_was_there_in_r2scan": "O at 1.73, O at 1.74, O at 1.76, O at 1.77 Å", "the_host_cells_atoms_by_number_of_bonds_in_r2scan": {"Ge": {"4": 36}, "O": {"2": 72}}, "structure_before_relaxing_made_from_the_r2scan_host": {"lattice_angstrom": [[11.444, -0.068, -0.373], [-0.068, 12.42, 0.459], [-0.373, 0.459, 12.699]], "positions_angstrom": {"Ge1": [3.76, 1.46, 8.54], "Ge2": [0.64, 10.19, 10.14], "Ge3": [9.76, 11.11, 5.65], "Ge4": [7.08, 12.01, 9.67], "Ge5": [5.91, 4.74, 8.58], "Ge6": [6.96, 0.12, 1.42], "Ge7": [3.32, 8.8, 7.38], "Ge8": [0.88, 7.41, 3.14], "Ge9": [10.49, 8.45, 7.55], "Ge10": [5.76, 1.45, 11.22], "Ge11": [6.03, 5.96, 5.7], "Ge12": [4.54, 4.21, 11.34], "Ge13": [0.27, 11.69, 3.42], "Ge14": [8.16, 3.76, 5.12], "Ge15": [1.44, 3.83, 12.11], "Ge16": [4.86, 7.42, 12.42], "Ge17": [2.68, 9.98, 2.54], "Ge18": [5.54, 9.24, 9.69], "Ge19": [11.09, 4.19, 6.23], "Ge20": [-0.17, 1.21, 6.78], "Ge21": [9.24, 10.26, 10.93], "Ge22": [9.39, 7.96, 2.38], "Ge23": [7.41, 10.18, 3.67], "Ge24": [11.04, 1.77, 0.88], "Ge25": [1.26, 6.89, 6.11], "Ge26": [7.54, 7.35, 8.1], "Ge27": [8.21, 2.91, 2.11], "Ge28": [0.89, 6.27, 0.23], "Ge29": [9.81, 11.58, 0.73], "Ge30": [2.2, 9.34, 12.5], "Ge31": [4.9, 8.51, 4.62], "Ge32": [7.41, 5.89, 1.35], "Ge33": [0.74, 2.91, 9.08], "Ge34": [9.13, 7.42, 12.09], "Ge35": [1.94, 11.64, 7.79], "O36": [2.0, 11.35, 3.38], "O37": [0.73, 11.54, 9.04], "O38": [10.75, 7.72, 3.42], "O39": [8.85, 8.56, 10.79], "O40": [8.56, 11.0, 12.35], "O41": [9.99, 7.98, 0.74], "O42": [-0.13, 2.69, 5.87], "O43": [2.2, 10.05, 10.9], "O44": [10.34, 1.03, 12.32], "O45": [4.0, 8.82, 8.98], "O46": [7.2, 0.84, 10.44], "O47": [-0.19, 7.68, 6.62], "O48": [9.27, 7.39, 8.2], "O49": [3.12, 3.36, 11.92], "O50": [4.82, 2.18, 7.36], "O51": [8.93, 3.19, 3.67], "O52": [0.53, 3.16, 10.78], "O53": [8.59, 9.48, 2.59], "O54": [8.43, 6.52, 2.62], "O55": [9.79, 12.65, 6.44], "O56": [5.65, 8.4, 11.22], "O57": [6.99, 0.42, 7.7], "O58": [0.75, 5.27, 5.72], "O59": [0.22, 4.37, 8.26], "O60": [11.0, 10.74, 1.7], "O61": [6.97, 1.68, 2.2], "O62": [11.59, 8.7, 8.89], "O63": [5.23, 5.09, 7.0], "O64": [6.9, 4.88, 4.66], "O65": [10.4, 6.26, 11.86], "O66": [4.81, 5.71, 12.12], "O67": [1.22, 12.79, 6.71], "O68": [9.61, 2.77, 1.06], "O69": [6.83, 8.86, 8.59], "O70": [6.88, 6.09, 9.13], "O71": [2.57, 7.23, 7.22], "O72": [4.83, 6.77, 4.71], "O73": [4.55, 9.16, 6.2], "O74": [8.69, -0.15, 1.33], "O75": [0.0, 0.98, 2.76], "O76": [1.9, 7.39, 4.55], "O77": [6.58, 8.83, 4.34], "O78": [4.05, 9.3, 3.34], "O79": [2.1, 10.03, 7.13], "O80": [0.99, 2.8, 0.84], "O81": [7.37, 2.39, 5.86], "O82": [7.71, 6.5, 12.42], "O83": [2.35, 2.47, 8.58], "O84": [0.73, 8.37, 12.38], "O85": [6.99, 3.35, 8.51], "O86": [9.37, 4.56, 6.12], "O87": [4.39, 1.25, 10.16], "O88": [9.79, 9.9, 6.9], "O89": [6.29, 11.24, 2.87], "O90": [8.56, 11.1, 9.56], "O91": [7.15, 7.08, 6.42], "O92": [11.1, 10.93, 4.53], "O93": [5.89, 3.14, 11.66], "O94": [1.48, 8.75, 2.23], "O95": [4.52, 4.48, 9.6], "O96": [3.01, 10.24, 0.84], "O97": [10.94, 10.61, 10.99], "O98": [3.29, 8.02, 12.79], "O99": [8.21, 11.12, 4.89], "O100": [0.92, 6.08, 1.99], "O101": [5.96, 0.07, 0.0], "O102": [3.44, 12.25, 8.41], "O103": [5.73, 10.94, 10.03], "O104": [7.15, 4.21, 1.62], "O105": [1.58, 5.57, 12.19], "O106": [-0.32, 1.65, 8.48], "O107": [6.05, 6.98, 1.27], "Ni108": [6.57, 2.08, 7.36]}}, "gap_in_hse06_ev": 5.41, "gap_in_r2scan_ev": 4.13, "levels": [{"charges": "+1/0", "above_valence_edge_in_hse06_ev": 2.11, "below_conduction_edge_in_hse06_ev": 3.3, "above_valence_edge_in_r2scan_ev": 0.05}, {"charges": "0/−1", "above_valence_edge_in_hse06_ev": 2.26, "below_conduction_edge_in_hse06_ev": 3.14, "above_valence_edge_in_r2scan_ev": 1.9}, {"charges": "−1/−2", "above_valence_edge_in_hse06_ev": 4.67, "below_conduction_edge_in_hse06_ev": 0.73, "above_valence_edge_in_r2scan_ev": 4.23}], "vertical_levels": [{"from_charge": "+1", "to_charge": "0", "above_valence_edge_in_hse06_ev": 4.1, "below_conduction_edge_in_hse06_ev": 1.3}, {"from_charge": "0", "to_charge": "+1", "above_valence_edge_in_hse06_ev": -0.31, "below_conduction_edge_in_hse06_ev": 5.71, "notes_on_hse06": ["Here it lies within the valence band."]}, {"from_charge": "0", "to_charge": "−1", "above_valence_edge_in_hse06_ev": 3.36, "below_conduction_edge_in_hse06_ev": 2.04}, {"from_charge": "−1", "to_charge": "0", "above_valence_edge_in_hse06_ev": 1.28, "below_conduction_edge_in_hse06_ev": 4.13}, {"from_charge": "−1", "to_charge": "−2", "above_valence_edge_in_hse06_ev": 6.06, "below_conduction_edge_in_hse06_ev": -0.65, "notes_on_hse06": ["Here it lies within the conduction band."]}, {"from_charge": "−2", "to_charge": "−1", "above_valence_edge_in_hse06_ev": 3.37, "below_conduction_edge_in_hse06_ev": 2.04}], "u_by_charge_in_hse06_ev": {"−1": 2.41}, "states_in_hse06": [{"charge": "+1", "unpaired_electrons": 1, "carriers": "on or beside the defect", "lowest_of_the_charges_tried_at_fermi_levels": "below 2.11 eV", "formation_energy_in_r2scan_ev": 4.22, "correction_included_in_hse06_ev": 0.32, "bonds_of_the_added_Ni": "O at 1.80, O at 1.95, O at 2.02, O at 2.17 Å", "new_bonds_between_anions": ["O81–O85 at 1.29 Å"], "atoms_with_most_spin": [{"atom": "Ni108", "spin": 1.7}, {"atom": "O85", "spin": -0.48, "from_the_added_atom_angstrom": 1.9, "bonds": "O at 1.29, Ni at 1.95 Å"}, {"atom": "O81", "spin": -0.43, "from_the_added_atom_angstrom": 2.9, "bonds": "O at 1.29, Ge at 1.91 Å"}, {"atom": "O57", "spin": 0.13, "from_the_added_atom_angstrom": 1.8, "bonds": "Ge at 1.71, Ni at 1.80 Å"}], "other_minima": [{"uncorrected_energy_over_this_in_hse06_ev": 1.5, "unpaired_electrons": 5}, {"uncorrected_energy_over_this_in_hse06_ev": 1.58, "unpaired_electrons": 3}, {"uncorrected_energy_over_this_in_hse06_ev": 1.62, "unpaired_electrons": 1}], "unpaired_electrons_tried_in_either_method": [1, 3, 5], "starts": {"HSE06": 10, "r²SCAN": 21}, "largest_force_ev_per_angstrom": 0.038, "relaxed_positions_of_atoms_that_moved_over_0.15_angstrom": {"Ge1": [3.62, 1.84, 8.86], "Ge2": [0.84, 10.23, 10.02], "Ge4": [6.96, 11.74, 9.59], "Ge5": [5.36, 4.57, 8.35], "Ge6": [7.07, 0.26, 1.4], "Ge7": [3.44, 9.05, 7.25], "Ge9": [10.34, 8.34, 7.53], "Ge11": [5.92, 5.88, 5.57], "Ge14": [8.42, 4.05, 4.91], "Ge16": [4.57, 7.28, 12.59], "Ge18": [5.44, 8.99, 9.78], "Ge19": [11.07, 4.28, 6.42], "Ge20": [-0.23, 1.21, 6.95], "Ge21": [9.42, 10.41, 10.8], "Ge24": [11.18, 1.73, 0.97], "Ge25": [1.29, 6.89, 6.28], "Ge26": [7.48, 6.89, 8.05], "Ge27": [8.37, 3.05, 1.94], "Ge28": [0.79, 6.23, 0.36], "Ge30": [2.07, 9.25, 12.59], "Ge31": [5.01, 8.51, 4.48], "Ge32": [7.43, 6.03, 1.22], "Ge33": [0.52, 2.94, 9.32], "Ge34": [9.19, 7.59, 12.07], "Ge35": [2.25, 11.95, 7.65], "O37": [1.41, 11.61, 9.12], "O39": [9.12, 8.69, 10.72], "O40": [8.77, 11.08, 12.27], "O42": [-0.45, 2.73, 6.12], "O43": [2.23, 9.73, 10.92], "O44": [10.58, 0.98, 12.42], "O45": [4.04, 9.4, 8.82], "O46": [6.94, 0.77, 10.15], "O47": [-0.28, 7.44, 6.73], "O48": [9.17, 7.24, 8.25], "O49": [3.04, 3.34, 11.78], "O50": [5.04, 2.76, 8.22], "O51": [9.13, 3.52, 3.45], "O52": [0.35, 3.17, 11.01], "O55": [9.86, 12.46, 6.73], "O56": [4.97, 7.94, 11.05], "O57": [6.44, -0.33, 7.57], "O58": [1.05, 5.16, 6.21], "O59": [-0.2, 4.32, 8.53], "O61": [7.17, 1.81, 2.19], "O62": [11.55, 8.93, 8.65], "O63": [4.86, 5.13, 6.77], "O64": [6.82, 4.67, 4.68], "O65": [10.29, 6.25, 12.0], "O66": [4.64, 5.54, 12.45], "O67": [1.21, 13.02, 6.76], "O68": [9.77, 2.76, 0.95], "O69": [6.58, 8.16, 8.78], "O70": [6.95, 5.27, 8.63], "O71": [2.5, 7.58, 7.33], "O72": [4.95, 6.75, 4.43], "O73": [4.73, 8.94, 6.13], "O74": [8.76, -0.07, 1.22], "O76": [1.82, 7.27, 4.67], "O79": [2.56, 10.5, 6.76], "O80": [1.18, 2.73, 1.02], "O81": [7.93, 2.36, 5.66], "O82": [7.63, 6.88, 12.3], "O83": [2.22, 2.82, 8.8], "O84": [0.58, 8.34, 12.49], "O85": [7.02, 2.59, 6.55], "O86": [9.48, 4.9, 5.96], "O87": [4.1, 1.08, 10.34], "O88": [9.55, 9.64, 6.7], "O89": [6.36, 11.42, 2.86], "O91": [7.11, 6.89, 6.35], "O92": [11.17, 10.97, 4.68], "O93": [5.78, 3.17, 11.24], "O94": [1.5, 8.71, 2.38], "O95": [4.29, 4.94, 9.67], "O96": [2.86, 10.21, 0.83], "O97": [11.11, 10.79, 10.77], "O98": [3.09, 7.94, 13.14], "O99": [8.29, 11.28, 4.81], "O100": [0.82, 6.06, 2.12], "O101": [6.03, 0.27, 0.01], "O102": [3.63, 13.03, 8.03], "O103": [6.09, 10.46, 10.43], "O104": [7.35, 4.31, 1.33], "O106": [-0.25, 1.52, 8.68], "Ni108": [5.71, 1.25, 7.08]}}, {"charge": "0", "unpaired_electrons": 2, "carriers": "on or beside the defect", "lowest_of_the_charges_tried_at_fermi_levels": "above 2.11 eV and below 2.26 eV", "formation_energy_in_r2scan_ev": 4.27, "bonds_of_the_added_Ni": "O at 1.73, O at 1.74, O at 1.77, O at 1.77 Å", "atoms_with_most_spin": [{"atom": "Ni108", "spin": 1.3}, {"atom": "O57", "spin": 0.27, "from_the_added_atom_angstrom": 1.8, "bonds": "Ge at 1.74, Ni at 1.77 Å"}, {"atom": "O81", "spin": 0.25, "from_the_added_atom_angstrom": 1.7, "bonds": "Ni at 1.73, Ge at 1.78 Å"}], "other_minima": [{"uncorrected_energy_over_this_in_hse06_ev": 0.3, "unpaired_electrons": 2}, {"uncorrected_energy_over_this_in_hse06_ev": 0.39, "unpaired_electrons": 4}, {"uncorrected_energy_over_this_in_hse06_ev": 2.43, "unpaired_electrons": 4, "carriers": "some trapped elsewhere in the film"}], "unpaired_electrons_tried_in_either_method": [0, 2, 4], "starts": {"HSE06": 4, "r²SCAN": 19}, "largest_force_ev_per_angstrom": 0.02, "relaxed_positions_of_atoms_that_moved_over_0.15_angstrom": {"Ge4": [6.95, 11.98, 9.54], "Ge5": [5.69, 4.71, 8.44], "Ge9": [10.43, 8.29, 7.51], "Ge14": [8.25, 3.69, 5.23], "Ge35": [2.07, 11.67, 7.7], "O37": [0.87, 11.49, 8.95], "O42": [-0.3, 2.6, 5.98], "O46": [7.05, 0.87, 10.26], "O47": [-0.25, 7.36, 6.69], "O50": [5.0, 2.44, 7.88], "O55": [9.89, 12.44, 6.65], "O57": [6.69, 0.35, 7.57], "O58": [0.91, 5.08, 5.82], "O63": [4.93, 5.24, 6.95], "O64": [6.78, 4.57, 4.86], "O70": [6.67, 6.06, 9.06], "O72": [4.96, 6.71, 4.51], "O73": [4.62, 8.95, 6.19], "O79": [2.26, 10.1, 6.99], "O81": [7.78, 2.18, 6.04], "O85": [7.07, 3.67, 8.0], "O87": [4.21, 1.11, 10.32], "O88": [9.75, 9.65, 6.69], "O91": [7.15, 6.93, 6.37], "O97": [10.91, 10.64, 10.83], "O102": [3.54, 12.37, 8.28], "O106": [-0.27, 1.55, 8.58]}}, {"charge": "−1", "unpaired_electrons": 1, "carriers": "on or beside the defect", "lowest_of_the_charges_tried_at_fermi_levels": "above 2.26 eV and below 4.67 eV", "formation_energy_in_r2scan_ev": 6.17, "correction_included_in_hse06_ev": 0.3, "bonds_of_the_added_Ni": "O at 1.76, O at 1.79, O at 1.82, O at 1.84 Å", "atoms_with_most_spin": [{"atom": "Ni108", "spin": 0.93}], "other_minima": [{"uncorrected_energy_over_this_in_hse06_ev": 0.1, "unpaired_electrons": 3}], "unpaired_electrons_tried_in_either_method": [1, 3], "starts": {"HSE06": 2, "r²SCAN": 14}, "largest_force_ev_per_angstrom": 0.044, "relaxed_positions_of_atoms_that_moved_over_0.15_angstrom": {"Ge1": [3.81, 1.51, 8.7], "Ge4": [6.93, 11.97, 9.41], "Ge5": [5.65, 4.65, 8.36], "Ge9": [10.38, 8.26, 7.49], "Ge11": [5.93, 5.8, 5.65], "Ge14": [8.22, 3.64, 5.31], "Ge21": [9.19, 10.36, 10.83], "Ge25": [1.26, 6.74, 6.16], "Ge26": [7.4, 7.21, 8.03], "Ge35": [2.1, 11.7, 7.72], "O37": [0.9, 11.51, 8.97], "O42": [-0.28, 2.59, 5.98], "O46": [7.04, 0.84, 10.18], "O47": [-0.27, 7.32, 6.71], "O48": [9.14, 7.3, 8.23], "O50": [5.11, 2.48, 8.07], "O55": [9.94, 12.37, 6.69], "O57": [6.65, 0.26, 7.45], "O58": [0.92, 5.07, 5.84], "O62": [11.5, 8.72, 8.76], "O63": [4.84, 5.24, 6.9], "O64": [6.78, 4.53, 4.83], "O70": [6.54, 6.08, 9.03], "O72": [4.99, 6.69, 4.46], "O73": [4.6, 8.92, 6.17], "O79": [2.29, 10.13, 7.0], "O81": [7.91, 2.12, 6.1], "O85": [7.1, 3.83, 7.79], "O86": [9.46, 4.67, 6.03], "O87": [4.17, 1.08, 10.36], "O88": [9.71, 9.59, 6.6], "O91": [7.1, 6.9, 6.35], "O93": [5.86, 3.08, 11.5], "O97": [10.9, 10.64, 10.83], "O98": [3.26, 7.94, 12.66], "O99": [8.32, 11.23, 4.81], "O102": [3.57, 12.42, 8.28], "O106": [-0.24, 1.55, 8.59], "Ni108": [6.78, 2.1, 7.45]}}, {"charge": "−2", "unpaired_electrons": 2, "carriers": "on or beside the defect", "lowest_of_the_charges_tried_at_fermi_levels": "above 4.67 eV", "formation_energy_in_r2scan_ev": 10.4, "correction_included_in_hse06_ev": 1.21, "bonds_of_the_added_Ni": "O at 1.89, O at 1.93, O at 1.94, O at 2.00 Å", "atoms_with_most_spin": [{"atom": "Ni108", "spin": 1.75}], "other_minima": [{"uncorrected_energy_over_this_in_hse06_ev": 0.26, "unpaired_electrons": 0}], "unpaired_electrons_tried_in_either_method": [0, 2], "starts": {"HSE06": 2, "r²SCAN": 13}, "largest_force_ev_per_angstrom": 0.013, "relaxed_positions_of_atoms_that_moved_over_0.15_angstrom": {"Ge1": [3.85, 1.64, 8.62], "Ge4": [6.98, 11.94, 9.45], "Ge5": [5.7, 4.56, 8.32], "Ge9": [10.33, 8.28, 7.51], "Ge25": [1.28, 6.77, 6.22], "Ge26": [7.36, 7.2, 8.07], "Ge35": [2.09, 11.77, 7.79], "O37": [0.92, 11.59, 9.07], "O42": [-0.26, 2.63, 5.99], "O43": [2.13, 9.91, 10.85], "O46": [7.12, 0.82, 10.22], "O47": [-0.25, 7.34, 6.78], "O48": [9.11, 7.3, 8.25], "O50": [5.05, 2.59, 7.86], "O51": [9.03, 3.46, 3.57], "O55": [9.93, 12.37, 6.74], "O57": [6.71, 0.13, 7.47], "O58": [0.97, 5.1, 5.89], "O62": [11.44, 8.8, 8.77], "O63": [4.89, 5.22, 6.87], "O64": [6.86, 4.68, 4.73], "O70": [6.41, 6.14, 9.03], "O72": [4.97, 6.75, 4.51], "O77": [6.62, 8.99, 4.43], "O79": [2.24, 10.17, 7.11], "O81": [7.95, 2.18, 5.79], "O85": [7.22, 3.87, 7.93], "O86": [9.5, 4.76, 5.93], "O87": [4.25, 1.19, 10.28], "O88": [9.67, 9.58, 6.57], "O94": [1.45, 8.75, 2.39], "O99": [8.34, 11.28, 4.78], "O102": [3.57, 12.49, 8.29], "O103": [5.8, 10.82, 10.15], "Ni108": [6.91, 2.05, 7.36]}}]}